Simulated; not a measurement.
{"formula": "YAu3Ga3", "space_group": "P2_1/m", "property": "orbital make-up of the electronic states", "method": {"name": "r²SCAN, with Löwdin's projections of the states", "program": "our DFT code", "known_error": "In our tests on 61 crystals, our DFT code and VASP agreed within 0.05 eV on a centre and 1 point on a share nine times in ten, but another choice of orbitals often changes a share by 10 to 60% of itself, and typically moves a centre by 0.1 eV, or by 0.3 for an early metal's d and 0.7 for a metal's p."}, "notes": ["Our DFT code projects the states on free atoms' orbitals, made orthogonal by Löwdin's method, and our own script averages over energy, so counts and shares are approximate.", "A shell's centre is the mean energy of the middle 80% of its filled states, over all its element's atoms, and its marks are the means around their 10% and 90% points. Its count includes its share of the bonds, so a formally empty shell has one too.", "Energies are from the Fermi level, and states are counted down to −12 eV, or −17 for Y 4d, Ga 4s and Ga 4p. A shell may have gaps between its marks, so its centre is a mean and needn't be a level. Weight in a distant band can pull a mark far out, and the centre too.", "Densities of states are of both spins, and are converged to about 5%, except beside narrow peaks and in dips. Those at the Fermi level are averaged over about 0.1 eV, so beside a steep edge they take in its tail.", "The rest of the states lies in shells that aren't named, such as most elements' outer s, or in no orbital, as between the atoms. Most metals' empty p shells aren't projected on, so their neighbours' counts and shares take in part of that weight.", "The d shell of Y is wide enough to take in part of the neighbours' states, so its weight in the filled states and at the Fermi level can be too high.", "These states are calculated without spin–orbit coupling, which would split Au 5d."], "values": {"filled_shells": {"Y 4d": {"electrons_per_atom": 2.2, "centre_eV": -2.8, "lower_mark_eV": -7.2, "upper_mark_eV": -0.3}, "Au 5d": {"electrons_per_atom": 9.5, "centre_eV": -5.19, "lower_mark_eV": -6.5, "upper_mark_eV": -3.5}, "Ga 4s": {"electrons_per_atom": 1.2, "centre_eV": -6.53, "lower_mark_eV": -9.7, "upper_mark_eV": -1.5}, "Ga 4p": {"electrons_per_atom": 2.2, "centre_eV": -3.7, "lower_mark_eV": -8.0, "upper_mark_eV": -0.6}}, "states_at_the_fermi_level_per_eV_per_atom": 0.38, "mean_states_per_eV_per_atom_in_ranges_from_the_fermi_level": {"−1.5 to 0 eV": 0.4, "−0.3 to 0 eV": 0.35, "0 to 0.3 eV": 0.33, "0 to 1.5 eV": 0.28}, "shares_at_the_fermi_level_percent": {"Ga 4p": 43, "Y 4d": 24, "Au 5d": 11, "Ga 4s": 9, "the rest": 13}, "states_at_the_fermi_level_per_eV_per_atom_of_its_element": {"Y 4d": 0.64, "Au 5d": 0.094, "Ga 4s": 0.081, "Ga 4p": 0.38}}, "structure": {"cell": {"a": 7.013, "b": 4.461, "c": 8.875, "beta": 107.64}, "sites": [["Y", "2e", 0.158, 0.25, 0.2934], ["Au", "2e", 0.0857, 0.25, 0.6203], ["Au", "2e", 0.6726, 0.25, 0.4373], ["Au", "2e", 0.741, 0.25, 0.9531], ["Ga", "2e", 0.1007, 0.25, 0.9131], ["Ga", "2e", 0.493, 0.25, 0.6626], ["Ga", "2e", 0.4981, 0.25, 0.1215]], "relaxed_in": "r²SCAN", "starting_structure": "a calculated one from the Alexandria database"}, "ground_state": {"method": "r²SCAN", "program": "our DFT code", "energy_above_hull_meV_per_atom": 8, "magnetic_order": "none"}, "notes_on_the_results": {"notes": ["Within 1.5 eV of the Fermi level the density of states, per eV and atom and averaged over about 0.1 eV, is highest (0.48) at −0.90 eV. Within 1.5 eV of the Fermi level it is lowest (0.14) at +1.45 eV."]}, "run_times": {"this_property": ["Our DFT code, r²SCAN single point with density of states (14 atoms, 240 k-points, 1,200-point k-mesh for the density of states): 72 s on 16 vCPUs (AMD EPYC)."]}}